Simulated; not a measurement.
{"formula": "CaSb2S4", "space_group": "C2", "property": "Bader charges", "method": {"name": "r²SCAN+rVV10, with Bader's analysis of the density", "program": "our DFT code", "known_error": "In our tests on over 100 crystals, our DFT code's and VASP's mean charges of an element differed by 0.01 e in the median, and by about 0.3 e at most, in perchlorates, where our DFT code's match a calculation with all the electrons."}, "notes": ["Sites are numbered by element in the order of the structure's list, and are given only where an element's atoms differ by 0.05 e or more.", "A Bader charge is not an oxidation state: in a salt it's usually smaller, and in an alloy it also counts how the atoms share the space.", "Our own script averages the atoms' charges, and gives any maximum of the density on a bond between two like atoms of a non-metal or metalloid to those atoms.", "The values leave out spin–orbit coupling.", "The remaining notes are on the crystal's structure and ground state.", "The gap in r²SCAN+rVV10 is typically 20 to 30% too narrow, by our tests."], "values": {"mean_charges_e": {"Ca": 1.55, "Sb": 1.26, "S": -1.02}, "charges_of_unlike_sites_e": {"S1": -1.03, "S2": -1.05, "S3": -1.06, "S4": -0.92}, "mean_basin_volumes_Å3": {"Ca": 13.9, "Sb": 23.0, "S": 29.3}}, "structure": {"cell": {"a": 12.26, "b": 9.383, "c": 8.591, "beta": 134.21}, "sites": [["Ca", "2a", 0, 0, 0], ["Ca", "2b", 0, 0.1527, 0.5], ["Sb", "4c", 0.0034, 0.4958, 0.7312], ["Sb", "4c", 0.2135, 0.8089, 0.6983], ["S", "4c", 0.0356, 0.8762, 0.7305], ["S", "4c", 0.0602, 0.2479, 0.8652], ["S", "4c", 0.1932, 0.4167, 0.6494], ["S", "4c", 0.193, 0.5497, 0.2411]], "relaxed_in": "r²SCAN+rVV10", "starting_structure": "a calculated one from the Alexandria database"}, "ground_state": {"method": "r²SCAN+rVV10", "program": "our DFT code", "energy_above_hull_meV_per_atom": 69, "magnetic_order": "none"}, "notes_on_the_results": {"notes": ["The remaining notes are on the crystal's structure and ground state.", "The crystal's relaxation began in space group P1 with 14 atoms in the primitive cell, and ended within 0.03 Å of the higher symmetry of space group C2."]}, "run_times": {"this_property": ["Our DFT code, r²SCAN+rVV10 single point with Bader charges (14 atoms, 5×5×5 k-mesh): 25 s on 16 vCPUs (AMD EPYC)."]}}